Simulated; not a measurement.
{"formula": "Sc3Mg3Pd2Au", "space_group": "P-62m", "property": "Bader charges", "method": {"name": "r²SCAN, with Bader's analysis of the density", "program": "our DFT code", "known_error": "In our tests on over 100 crystals, our DFT code's and VASP's mean charges of an element differed by 0.01 e in the median, and by about 0.3 e at most, in perchlorates, where our DFT code's match a calculation with all the electrons."}, "notes": ["A Bader charge is not an oxidation state: in a salt it's usually smaller, and in an alloy it also counts how the atoms share the space.", "Our own script averages the atoms' charges, and gives any maximum of the density on a bond between two like atoms of a non-metal or metalloid to those atoms.", "Electrons between the atoms, as in an electride, count as an atom's unless the density has a maximum there.", "The values leave out spin–orbit coupling."], "values": {"mean_charges_e": {"Sc": 1.53, "Mg": 1.44, "Pd": -2.83, "Au": -3.27}, "mean_basin_volumes_Å3": {"Sc": 12.9, "Mg": 6.9, "Pd": 37.3, "Au": 41.8}}, "structure": {"cell": {"a": 7.161, "c": 3.956}, "sites": [["Sc", "3f", 0.4116, 0, 0], ["Mg", "3g", 0.7436, 0, 0.5], ["Pd", "2d", "1/3", "2/3", 0.5], ["Au", "1a", 0, 0, 0]], "relaxed_in": "r²SCAN", "starting_structure": "a calculated one from the Open Quantum Materials Database"}, "ground_state": {"method": "r²SCAN", "program": "our DFT code", "energy_above_hull_meV_per_atom": 29, "magnetic_order": "none"}, "run_times": {"this_property": ["Our DFT code, r²SCAN single point with Bader charges (9 atoms, 637 k-points): 23 s on 4 vCPUs (AMD EPYC)."]}}